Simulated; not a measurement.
{"formula": "Ba2YWO6", "space_group": "P4_2/m", "property": "band gap and magnetic moments under pressure", "method": {"name": "r²SCAN+U (U = 3 eV on W), from cells of slightly less and more volume with the shape and atoms relaxed, at 0 K", "program": "dft", "known_error": "In our tests of r²SCAN on nine mostly stiff crystals without moments, the gap's dE/d ln V was on average 1.0 eV from the measured one and its dE/dP 7 meV per GPa, though a soft crystal's error per GPa can be many times that, and those tests say nothing of a magnet's slopes."}, "notes": ["The slopes leave out spin–orbit coupling, which can change them.", "The remaining notes are on the crystal's structure and ground state.", "The crystal's structure is within 0.1 Å of space group I4/m.", "The gap in r²SCAN+U may be too narrow, but a U on Mo or W can also open a gap in a crystal that is really a metal.", "The magnetic orders were compared without spin–orbit coupling, which is strong on W, and can change which is lowest.", "r²SCAN+U can choose the wrong magnetic order, or give one to a crystal that really has none.", "A U can give moments to a compound with one d electron that really has none, as it does the metal SrVO₃, and VO₂, whose ions really pair.", "With a U, an order of the d orbitals can distort a crystal far more than it really does."], "caution": "The crystal's structure or ground state is in some doubt; see the notes after the results.", "values": {"gap_slope_with_pressure_meV_per_GPa": -12.3, "gap_slope_with_log_volume_eV": 1.79, "least_direct_gap_slope_with_log_volume_eV": null, "log_moment_slope_with_log_volume": 0.16, "hydrostatic_bulk_modulus_GPa": 146}, "structure": {"cell": {"a": 5.934, "c": 8.49}, "sites": [["Ba", "2e", 0, 0, 0.25], ["Ba", "2f", 0.5, 0.5, 0.25], ["Y", "2c", 0, 0.5, 0], ["W", "2d", 0, 0.5, 0.5], ["O", "4i", 0, 0.5, 0.2625], ["O", "4j", 0.2436, 0.2203, 0], ["O", "4j", 0.2885, 0.7533, 0]], "relaxed_in": "r²SCAN+U (U = 3 eV on W)", "starting_structure": "a calculated one from the Materials Project"}, "ground_state": {"method": "r²SCAN+U", "program": "dft", "energy_above_hull_meV_per_atom": 0, "band_gap_eV": 0.93, "band_gap_with_spin_orbit_eV": 0.94, "magnetic_order": "ferromagnetic", "kind_of_order_is_decided_in_this_method": false}, "notes_on_the_results": {"notes": ["With 2% less and more volume (steps of 0.02 in ln V), and the shape and atoms relaxed, in the same magnetic order, the pressure changes by +3.04 and −2.78 GPa, which is a bulk modulus of 146 GPa. Each 1% of volume changes a by 0.35% and c by 0.30%.", "The r²SCAN+U gap changes by −35 meV when squeezed and by +37 meV when stretched, so dE/d ln V is 1.79 eV and dE/dP is −12.3 meV per GPa.", "The least direct gap is given no slope, since the cell folds the bands of a smaller one.", "The integral of the spin density's size, which is 0.11 μB per atom, changes by −0.32% when squeezed and by +0.33% when stretched, so d ln m/d ln V is 0.16. The net moment doesn't change.", "The remaining notes are on the crystal's structure and ground state.", "The crystal's relaxation began in space group Pn-3 with 40 atoms in the primitive cell, and didn't keep that symmetry.", "The lowest calculated mixture of competing phases rests on the fitted energy of W, with which that metal's compounds are usually off by 0.1 eV for each of its atoms, and seldom by over 0.3. Alloys and other metal-rich compounds of W are left out in r²SCAN+U, and one of them might lower the mixture.", "The magnetic order is undecided, since the lowest states are too close to rank with confidence.", "The gap depends on the order: in r²SCAN+U and on the same k-points, another state, with opposed spins and no net moment, has a gap that is 0.21 eV wider."]}, "run_times": {"this_property": ["r²SCAN+U relaxation in a fixed cell, 7 runs (40 atoms, 90 k-points, spin-polarised): from 58 s (1 step) to 5.0 min (7 steps) on 16 vCPUs (AMD EPYC), summing to 23 min.", "r²SCAN+U single point, 3 runs (20 atoms, spin-polarised): from 20 s to 21 s (both of those: 150 k-points) on 16 vCPUs (AMD EPYC), summing to 61 s.", "r²SCAN+U single point with band energies, 3 runs (20 atoms, spin-polarised): from 32 s (126 k-points, bands at 59 k-points) to 37 s (150 k-points, bands at 60 k-points) on 16 vCPUs (AMD EPYC), summing to 1.7 min.", "Together these used 6.9 vCPU-hours."]}}